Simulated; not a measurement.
{"material": "amorphous B₀.₇Si₀.₃O₁.₆₅ on GaN", "family": "amorphous insulators on GaN and silicon carbide", "design": {"channel": "GaN", "host": "B", "guest": "Si", "share": 0.3, "nitrogen": 0}, "what": "one periodic stack of amorphous B₀.₇Si₀.₃O₁.₆₅ and GaN(0001), with two interfaces", "formula": "Ga120B34H18N120O90Si15", "method": "Quenched from the melt with the learned potential PET-MAD, and partly relaxed in r²SCAN with the channel's inner planes held. The barriers use this stack's line-up, HSE06 edges for the channel, and dielectric-dependent PBE0 edges for the vibrating glass. The channel is two mirrored halves, whose backs are capped with hydrogen and face each other across a gap.", "check_against_measurements": {"summary": "Barriers for holes were compared with 18 photoemission values from three groups, mostly of simple oxides on GaN. A change of insulator within one group's values was 0.63 eV off, against 1.03 eV for predicting no change, but among the metal oxides alone it was hardly better than predicting no change. Barriers for electrons failed the same check (1.6 eV off, no better than no change), and oxynitrides, the interface's own dipole and the other properties are unchecked.", "properties": {"barrier for holes": {"bar": "missed, with an error in a change of 0.63 eV, where 0.5 was allowed and predicting no change gives 1.03", "least_change_taken_as_resolved": "0.65 eV"}}, "failed": {"barrier for electrons": "an error in a change of 1.63 eV, against a bar of 0.50 and 1.60 for predicting no change"}}, "known_limit": "Against 12 measured cases on GaN and SiC, ten of this method's conduction edges were within about 0.8 eV, as often high as low. MgO's was about 3 eV too low, and that of an oxide of Al and Ti 1.5 eV too high. So a change in the barrier for electrons between insulators was no better than predicting none.", "caveats": ["By our own rule, a cell is partly crystallised if its cations' strongest Bragg peak is over half a perfect crystal's. Glassy ones have 0.15 to 0.4 of it, and some lie between.", "The hybrid's gaps of these glasses can miss those of real films by about 2 eV either way. Silica's is 9.9 eV against a measured 8.9 (Afanas'ev and Stesmans, 2000), and MgO's barriers on GaN are 2.3 eV for holes and 0.1 for electrons, against a measured 1.2 and 2.8 (Supardan and colleagues, 2019)."], "quench_ps": 13.8, "partly_crystallised": false, "strongest_bragg_peak_of_the_cations": 0.221, "barriers_ev": {"electrons": 4.413, "holes": 2.641}, "r2scan_gap_at_one_k_point_ev": 1.843, "largest_force_left_ev_angstrom": 0.048, "structure_from_learned_potential": {"lattice_angstrom": [[9.567, 5.524, 0.0], [-9.567, 5.524, 0.0], [0.0, 0.0, 47.602]], "sites_fractional": [["Ga", 0.9965, 0.4991, 0.5883], ["Ga", 0.1652, 0.8343, 0.5904], ["Ga", 0.9918, 0.9907, 0.5877], ["Ga", 0.1673, 0.3206, 0.5931], ["Ga", 0.3179, 0.6524, 0.5899], ["Ga", 0.3315, 0.1631, 0.5825], ["Ga", 0.491, 0.4863, 0.5932], ["Ga", 0.6557, 0.8208, 0.5897], ["Ga", 0.4934, 0.9951, 0.5886], ["Ga", 0.6717, 0.3322, 0.5901], ["Ga", 0.828, 0.6635, 0.5893], ["Ga", 0.8361, 0.1616, 0.5861], ["N", 0.16, 0.6661, 0.5758], ["N", 0.3298, 0.9965, 0.574], ["N", 0.1615, 0.157, 0.5749], ["N", 0.3308, 0.4951, 0.5761], ["N", 0.4887, 0.824, 0.5771], ["N", 0.5023, 0.3269, 0.5762], ["N", 0.6602, 0.6593, 0.576], ["N", 0.8252, 0.9908, 0.5761], ["N", 0.6665, 0.1604, 0.5763], ["N", 0.8315, 0.499, 0.5756], ["N", 0.9991, 0.8305, 0.5751], ["N", 0.0023, 0.3319, 0.5772], ["Ga", 0.1665, 0.6673, 0.535], ["Ga", 0.3324, 0.9982, 0.5336], ["Ga", 0.1651, 0.1663, 0.5341], ["Ga", 0.3341, 0.4997, 0.5357], ["Ga", 0.4981, 0.8312, 0.5356], ["Ga", 0.5021, 0.3351, 0.5347], ["Ga", 0.6656, 0.6653, 0.5355], ["Ga", 0.8318, 0.9977, 0.5344], ["Ga", 0.666, 0.166, 0.5348], ["Ga", 0.8334, 0.5007, 0.5348], ["Ga", 0.0005, 0.8327, 0.5348], ["Ga", 0.0021, 0.3342, 0.5352], ["N", 0.0, 0.5, 0.5214], ["N", 0.1667, 0.8333, 0.5214], ["N", 0.0, 0.0, 0.5214], ["N", 0.1667, 0.3333, 0.5214], ["N", 0.3333, 0.6667, 0.5214], ["N", 0.3333, 0.1667, 0.5214], ["N", 0.5, 0.5, 0.5214], ["N", 0.6667, 0.8333, 0.5214], ["N", 0.5, 0.0, 0.5214], ["N", 0.6667, 0.3333, 0.5214], ["N", 0.8333, 0.6667, 0.5214], ["N", 0.8333, 0.1667, 0.5214], ["Ga", 0.0, 0.5, 0.4803], ["Ga", 0.1667, 0.8333, 0.4803], ["Ga", 0.0, 0.0, 0.4803], ["Ga", 0.1667, 0.3333, 0.4803], ["Ga", 0.3333, 0.6667, 0.4803], ["Ga", 0.3333, 0.1667, 0.4803], ["Ga", 0.5, 0.5, 0.4803], ["Ga", 0.6667, 0.8333, 0.4803], ["Ga", 0.5, 0.0, 0.4803], ["Ga", 0.6667, 0.3333, 0.4803], ["Ga", 0.8333, 0.6667, 0.4803], ["Ga", 0.8333, 0.1667, 0.4803], ["N", 0.1667, 0.6667, 0.4669], ["N", 0.3333, 1.0, 0.4669], ["N", 0.1667, 0.1667, 0.4669], ["N", 0.3333, 0.5, 0.4669], ["N", 0.5, 0.8333, 0.4669], ["N", 0.5, 0.3333, 0.4669], ["N", 0.6667, 0.6667, 0.4669], ["N", 0.8333, 1.0, 0.4669], ["N", 0.6667, 0.1667, 0.4669], ["N", 0.8333, 0.5, 0.4669], ["N", 0.0, 0.8333, 0.4669], ["N", 1.0, 0.3333, 0.4669], ["Ga", 0.1667, 0.6667, 0.4257], ["Ga", 0.3333, 1.0, 0.4257], ["Ga", 0.1667, 0.1667, 0.4257], ["Ga", 0.3333, 0.5, 0.4257], ["Ga", 0.5, 0.8333, 0.4257], ["Ga", 0.5, 0.3333, 0.4257], ["Ga", 0.6667, 0.6667, 0.4257], ["Ga", 0.8333, 1.0, 0.4257], ["Ga", 0.6667, 0.1667, 0.4257], ["Ga", 0.8333, 0.5, 0.4257], ["Ga", 0.0, 0.8333, 0.4257], ["Ga", 1.0, 0.3333, 0.4257], ["N", 0.0, 0.5, 0.4123], ["N", 0.1667, 0.8333, 0.4123], ["N", 0.0, 0.0, 0.4123], ["N", 0.1667, 0.3333, 0.4123], ["N", 0.3333, 0.6667, 0.4123], ["N", 0.3333, 0.1667, 0.4123], ["N", 0.5, 0.5, 0.4123], ["N", 0.6667, 0.8333, 0.4123], ["N", 0.5, 0.0, 0.4123], ["N", 0.6667, 0.3333, 0.4123], ["N", 0.8333, 0.6667, 0.4123], ["N", 0.8333, 0.1667, 0.4123], ["Ga", 0.0, 0.5, 0.3712], ["Ga", 0.1667, 0.8333, 0.3712], ["Ga", 0.0, 0.0, 0.3712], ["Ga", 0.1667, 0.3333, 0.3712], ["Ga", 0.3333, 0.6667, 0.3712], ["Ga", 0.3333, 0.1667, 0.3712], ["Ga", 0.5, 0.5, 0.3712], ["Ga", 0.6667, 0.8333, 0.3712], ["Ga", 0.5, 0.0, 0.3712], ["Ga", 0.6667, 0.3333, 0.3712], ["Ga", 0.8333, 0.6667, 0.3712], ["Ga", 0.8333, 0.1667, 0.3712], ["N", 0.1667, 0.6667, 0.3577], ["N", 0.3333, 1.0, 0.3577], ["N", 0.1667, 0.1667, 0.3577], ["N", 0.3333, 0.5, 0.3577], ["N", 0.5, 0.8333, 0.3577], ["N", 0.5, 0.3333, 0.3577], ["N", 0.6667, 0.6667, 0.3577], ["N", 0.8333, 1.0, 0.3577], ["N", 0.6667, 0.1667, 0.3577], ["N", 0.8333, 0.5, 0.3577], ["N", 0.0, 0.8333, 0.3577], ["N", 1.0, 0.3333, 0.3577], ["H", 0.3333, 1.0, 0.3363], ["H", 0.1667, 0.1667, 0.3363], ["H", 0.3333, 0.5, 0.3363], ["H", 0.5, 0.8333, 0.3363], ["H", 0.6667, 0.6667, 0.3363], ["H", 0.6667, 0.1667, 0.3363], ["H", 0.8333, 0.5, 0.3363], ["H", 0.0, 0.8333, 0.3363], ["H", 1.0, 0.3333, 0.3363], ["Ga", 0.9933, 0.4945, 0.9981], ["Ga", 0.1663, 0.8459, 0.0013], ["Ga", 0.0022, 0.9997, 0.0043], ["Ga", 0.1674, 0.339, 0.9986], ["Ga", 0.3279, 0.6678, 0.9997], ["Ga", 0.3203, 0.1533, 0.0011], ["Ga", 0.4965, 0.4978, 0.0047], ["Ga", 0.6562, 0.8345, 0.997], ["Ga", 0.5038, 0.0007, 0.0021], ["Ga", 0.6653, 0.333, 0.9989], ["Ga", 0.8353, 0.6652, 0.0], ["Ga", 0.84, 0.1703, 0.0001], ["N", 0.1584, 0.6704, 0.0115], ["N", 0.3382, 0.0012, 0.0155], ["N", 0.164, 0.1711, 0.0137], ["N", 0.3338, 0.5034, 0.0143], ["N", 0.4945, 0.8291, 0.0148], ["N", 0.4903, 0.3261, 0.0124], ["N", 0.6656, 0.6686, 0.011], ["N", 0.8302, 0.9953, 0.012], ["N", 0.6712, 0.1701, 0.0134], ["N", 0.8291, 0.4981, 0.0138], ["N", 0.9965, 0.8331, 0.0154], ["N", 0.0055, 0.3373, 0.0145], ["Ga", 0.1648, 0.6665, 0.0536], ["Ga", 0.3343, 0.9998, 0.0557], ["Ga", 0.1671, 0.1688, 0.055], ["Ga", 0.3322, 0.5005, 0.0551], ["Ga", 0.499, 0.8321, 0.0548], ["Ga", 0.4994, 0.3315, 0.0546], ["Ga", 0.668, 0.6687, 0.054], ["Ga", 0.8317, 0.9994, 0.0542], ["Ga", 0.6678, 0.1678, 0.0543], ["Ga", 0.8335, 0.4994, 0.0542], ["Ga", 0.9997, 0.8325, 0.0558], ["Ga", 0.0012, 0.3344, 0.0545], ["N", 0.0, 0.5, 0.068], ["N", 0.1667, 0.8333, 0.068], ["N", 0.0, 0.0, 0.068], ["N", 0.1667, 0.3333, 0.068], ["N", 0.3333, 0.6667, 0.068], ["N", 0.3333, 0.1667, 0.068], ["N", 0.5, 0.5, 0.068], ["N", 0.6667, 0.8333, 0.068], ["N", 0.5, 0.0, 0.068], ["N", 0.6667, 0.3333, 0.068], ["N", 0.8333, 0.6667, 0.068], ["N", 0.8333, 0.1667, 0.068], ["Ga", 0.0, 0.5, 0.1091], ["Ga", 0.1667, 0.8333, 0.1091], ["Ga", 0.0, 0.0, 0.1091], ["Ga", 0.1667, 0.3333, 0.1091], ["Ga", 0.3333, 0.6667, 0.1091], ["Ga", 0.3333, 0.1667, 0.1091], ["Ga", 0.5, 0.5, 0.1091], ["Ga", 0.6667, 0.8333, 0.1091], ["Ga", 0.5, 0.0, 0.1091], ["Ga", 0.6667, 0.3333, 0.1091], ["Ga", 0.8333, 0.6667, 0.1091], ["Ga", 0.8333, 0.1667, 0.1091], ["N", 0.1667, 0.6667, 0.1226], ["N", 0.3333, 1.0, 0.1226], ["N", 0.1667, 0.1667, 0.1226], ["N", 0.3333, 0.5, 0.1226], ["N", 0.5, 0.8333, 0.1226], ["N", 0.5, 0.3333, 0.1226], ["N", 0.6667, 0.6667, 0.1226], ["N", 0.8333, 1.0, 0.1226], ["N", 0.6667, 0.1667, 0.1226], ["N", 0.8333, 0.5, 0.1226], ["N", 0.0, 0.8333, 0.1226], ["N", 1.0, 0.3333, 0.1226], ["Ga", 0.1667, 0.6667, 0.1637], ["Ga", 0.3333, 1.0, 0.1637], ["Ga", 0.1667, 0.1667, 0.1637], ["Ga", 0.3333, 0.5, 0.1637], ["Ga", 0.5, 0.8333, 0.1637], ["Ga", 0.5, 0.3333, 0.1637], ["Ga", 0.6667, 0.6667, 0.1637], ["Ga", 0.8333, 1.0, 0.1637], ["Ga", 0.6667, 0.1667, 0.1637], ["Ga", 0.8333, 0.5, 0.1637], ["Ga", 0.0, 0.8333, 0.1637], ["Ga", 1.0, 0.3333, 0.1637], ["N", 0.0, 0.5, 0.1771], ["N", 0.1667, 0.8333, 0.1771], ["N", 0.0, 0.0, 0.1771], ["N", 0.1667, 0.3333, 0.1771], ["N", 0.3333, 0.6667, 0.1771], ["N", 0.3333, 0.1667, 0.1771], ["N", 0.5, 0.5, 0.1771], ["N", 0.6667, 0.8333, 0.1771], ["N", 0.5, 0.0, 0.1771], ["N", 0.6667, 0.3333, 0.1771], ["N", 0.8333, 0.6667, 0.1771], ["N", 0.8333, 0.1667, 0.1771], ["Ga", 0.0, 0.5, 0.2182], ["Ga", 0.1667, 0.8333, 0.2182], ["Ga", 0.0, 0.0, 0.2182], ["Ga", 0.1667, 0.3333, 0.2182], ["Ga", 0.3333, 0.6667, 0.2182], ["Ga", 0.3333, 0.1667, 0.2182], ["Ga", 0.5, 0.5, 0.2182], ["Ga", 0.6667, 0.8333, 0.2182], ["Ga", 0.5, 0.0, 0.2182], ["Ga", 0.6667, 0.3333, 0.2182], ["Ga", 0.8333, 0.6667, 0.2182], ["Ga", 0.8333, 0.1667, 0.2182], ["N", 0.1667, 0.6667, 0.2317], ["N", 0.3333, 1.0, 0.2317], ["N", 0.1667, 0.1667, 0.2317], ["N", 0.3333, 0.5, 0.2317], ["N", 0.5, 0.8333, 0.2317], ["N", 0.5, 0.3333, 0.2317], ["N", 0.6667, 0.6667, 0.2317], ["N", 0.8333, 1.0, 0.2317], ["N", 0.6667, 0.1667, 0.2317], ["N", 0.8333, 0.5, 0.2317], ["N", 0.0, 0.8333, 0.2317], ["N", 1.0, 0.3333, 0.2317], ["H", 0.3333, 1.0, 0.2531], ["H", 0.1667, 0.1667, 0.2531], ["H", 0.3333, 0.5, 0.2531], ["H", 0.5, 0.8333, 0.2531], ["H", 0.6667, 0.6667, 0.2531], ["H", 0.6667, 0.1667, 0.2531], ["H", 0.8333, 0.5, 0.2531], ["H", 0.0, 0.8333, 0.2531], ["H", 1.0, 0.3333, 0.2531], ["O", 0.4904, 0.9828, 0.9646], ["O", 0.9318, 0.0932, 0.8342], ["B", 0.9829, 0.1752, 0.7045], ["B", 0.3838, 0.4688, 0.7514], ["O", 0.3077, 0.3703, 0.7706], ["B", 0.9411, 0.9171, 0.9163], ["B", 0.8843, 0.5628, 0.7692], ["O", 0.0946, 0.6036, 0.7246], ["O", 0.0602, 0.4875, 0.8758], ["Si", 0.7561, 0.1323, 0.6735], ["Si", 0.0283, 0.5008, 0.8434], ["B", 0.3501, 0.128, 0.7603], ["O", 0.9489, 0.3413, 0.8323], ["B", 0.0595, 0.0931, 0.6369], ["O", 0.5062, 0.3773, 0.8549], ["Si", 0.691, 0.3513, 0.9309], ["B", 0.4037, 0.2325, 0.8587], ["O", 0.4563, 0.3327, 0.6598], ["O", 0.2853, 0.6279, 0.9629], ["O", 0.8647, 0.5063, 0.7428], ["O", 0.1763, 0.6074, 0.8276], ["O", 0.207, 0.8646, 0.628], ["O", 0.3434, 0.1597, 0.9347], ["O", 0.3568, 0.9225, 0.6685], ["O", 0.5533, 0.738, 0.7259], ["O", 0.9019, 0.6966, 0.9644], ["B", 0.5225, 0.8942, 0.951], ["Si", 0.302, 0.303, 0.6521], ["O", 0.2369, 0.5828, 0.6252], ["O", 0.892, 0.7903, 0.6698], ["B", 0.1516, 0.5516, 0.8973], ["B", 0.0515, 0.8222, 0.7585], ["O", 0.9434, 0.4313, 0.9624], ["O", 0.6331, 0.9288, 0.8761], ["O", 0.0276, 0.177, 0.6214], ["O", 0.125, 0.3104, 0.8032], ["O", 0.4283, 0.5469, 0.9311], ["B", 0.8172, 0.5238, 0.819], ["B", 0.3366, 0.9288, 0.6398], ["O", 0.6611, 0.0917, 0.7586], ["O", 0.6403, 0.8037, 0.6277], ["O", 0.1827, 0.9998, 0.9745], ["O", 0.3032, 0.1259, 0.7871], ["O", 0.5963, 0.0798, 0.683], ["O", 0.1804, 0.8419, 0.7514], ["O", 0.6091, 0.8472, 0.9606], ["B", 0.172, 0.2872, 0.7786], ["O", 0.1229, 0.496, 0.6696], ["O", 0.225, 0.8807, 0.9313], ["O", 0.8438, 0.8646, 0.803], ["O", 0.7804, 0.2714, 0.9296], ["O", 0.3116, 0.3485, 0.6193], ["B", 0.1498, 0.4016, 0.6824], ["O", 0.9778, 0.9481, 0.6299], ["O", 0.6998, 0.522, 0.8272], ["O", 0.6071, 0.7059, 0.9001], ["O", 0.0163, 0.9201, 0.7518], ["B", 0.7786, 0.8499, 0.7776], ["Si", 0.8178, 0.9292, 0.8308], ["O", 0.4574, 0.8468, 0.9253], ["O", 0.9868, 0.4722, 0.6294], ["O", 0.5995, 0.4989, 0.624], ["O", 0.0621, 0.3181, 0.703], ["O", 0.2607, 0.3882, 0.6738], ["O", 0.6369, 0.3519, 0.9625], ["O", 0.558, 0.2819, 0.9101], ["Si", 0.8078, 0.6388, 0.6861], ["O", 0.8468, 0.9572, 0.9085], ["O", 0.6628, 0.6318, 0.9426], ["O", 0.9233, 0.5605, 0.8379], ["O", 0.6612, 0.9156, 0.8264], ["Si", 0.3223, 0.843, 0.9115], ["B", 0.227, 0.6767, 0.8032], ["B", 0.5484, 0.0896, 0.77], ["Si", 0.2041, 0.7083, 0.7475], ["O", 0.7933, 0.5117, 0.9205], ["O", 0.715, 0.7215, 0.7658], ["B", 0.9218, 0.8083, 0.6419], ["O", 0.8927, 0.7004, 0.6253], ["Si", 0.9647, 0.2272, 0.8146], ["O", 0.4752, 0.9374, 0.8431], ["O", 0.3317, 0.5499, 0.7407], ["O", 0.9596, 0.7055, 0.7728], ["O", 0.4614, 0.0042, 0.6255], ["B", 0.3702, 0.2099, 0.8102], ["O", 0.7365, 0.3278, 0.6254], ["O", 0.8763, 0.1862, 0.963], ["O", 0.3045, 0.1778, 0.8353], ["O", 0.7993, 0.8409, 0.859], ["O", 0.5279, 0.8544, 0.6644], ["O", 0.1688, 0.4726, 0.9171], ["O", 0.747, 0.0335, 0.6467], ["B", 0.7608, 0.0729, 0.7719], ["O", 0.0816, 0.1758, 0.7628], ["O", 0.7461, 0.6709, 0.7139], ["B", 0.4418, 0.0251, 0.8636], ["Si", 0.2743, 0.502, 0.9435], ["O", 0.7627, 0.9535, 0.7655], ["B", 0.8512, 0.3644, 0.6402], ["O", 0.8437, 0.111, 0.6984], ["B", 0.5676, 0.408, 0.8296], ["O", 0.5149, 0.4967, 0.7442], ["O", 0.8497, 0.2947, 0.6638], ["B", 0.4424, 0.9321, 0.8127], ["O", 0.3626, 0.7732, 0.7357], ["B", 0.5954, 0.9264, 0.8493], ["B", 0.8732, 0.2979, 0.9514], ["O", 0.9032, 0.7791, 0.9131], ["B", 0.1259, 0.5239, 0.6419], ["O", 0.1715, 0.6232, 0.7775], ["B", 0.5796, 0.4484, 0.6504], ["O", 0.221, 0.3607, 0.9621], ["O", 0.8507, 0.1735, 0.7896], ["O", 0.3413, 0.2014, 0.8861], ["O", 0.6839, 0.511, 0.6697], ["O", 0.068, 0.0103, 0.927], ["B", 0.9571, 0.5639, 0.7208], ["O", 0.2238, 0.6938, 0.8976], ["O", 0.4699, 0.1259, 0.7544], ["Si", 0.2047, 0.0113, 0.9397], ["O", 0.5175, 0.0488, 0.7983], ["Si", 0.6345, 0.6568, 0.7365], ["Si", 0.7224, 0.8536, 0.8874], ["Si", 0.817, 0.6521, 0.9351], ["B", 0.4156, 0.2174, 0.9095], ["B", 0.6379, 0.8943, 0.6461], ["O", 0.1753, 0.1375, 0.6532], ["O", 0.5026, 0.3241, 0.8065], ["O", 0.3433, 0.8103, 0.8024], ["B", 0.5647, 0.6312, 0.9248], ["O", 0.8273, 0.4813, 0.792], ["O", 0.0388, 0.0936, 0.7116], ["O", 0.375, 0.9584, 0.8867], ["O", 0.9175, 0.589, 0.6954], ["Si", 0.1073, 0.0804, 0.7404], ["B", 0.4181, 0.6882, 0.7332], ["O", 0.4826, 0.1494, 0.8544], ["O", 0.2707, 0.1264, 0.7379], ["B", 0.4927, 0.9537, 0.6726]]}, "structure_after_r2scan": {"lattice_angstrom": [[9.567, 5.524, 0.0], [-9.567, 5.524, 0.0], [0.0, 0.0, 47.602]], "sites_fractional": [["Ga", 0.0013, 0.5034, 0.5877], ["Ga", 0.1715, 0.8394, 0.5908], ["Ga", 0.996, 0.9924, 0.5868], ["Ga", 0.1666, 0.3166, 0.5922], ["Ga", 0.3226, 0.6566, 0.59], ["Ga", 0.3352, 0.1757, 0.5865], ["Ga", 0.5027, 0.4916, 0.5918], ["Ga", 0.6605, 0.8253, 0.5887], ["Ga", 0.4951, 0.9993, 0.5883], ["Ga", 0.677, 0.3349, 0.5889], ["Ga", 0.8341, 0.6681, 0.5887], ["Ga", 0.8357, 0.1615, 0.5884], ["N", 0.1652, 0.6702, 0.5756], ["N", 0.3325, 0.006, 0.575], ["N", 0.1607, 0.1573, 0.5738], ["N", 0.3327, 0.4931, 0.5779], ["N", 0.4919, 0.827, 0.5769], ["N", 0.5104, 0.3325, 0.5753], ["N", 0.6657, 0.6638, 0.5755], ["N", 0.83, 0.9951, 0.5759], ["N", 0.6696, 0.1624, 0.5762], ["N", 0.8369, 0.5037, 0.575], ["N", 0.0045, 0.833, 0.5748], ["N", 0.0021, 0.3326, 0.5776], ["Ga", 0.1669, 0.6682, 0.5349], ["Ga", 0.3323, 0.0005, 0.5346], ["Ga", 0.1659, 0.1659, 0.5339], ["Ga", 0.3337, 0.4989, 0.5362], ["Ga", 0.4983, 0.8319, 0.5354], ["Ga", 0.5021, 0.3342, 0.5347], ["Ga", 0.6664, 0.6658, 0.5351], ["Ga", 0.8327, 0.9992, 0.5345], ["Ga", 0.6667, 0.1662, 0.5349], ["Ga", 0.8338, 0.5012, 0.5345], ["Ga", 0.0014, 0.8331, 0.5346], ["Ga", 0.0012, 0.3334, 0.5355], ["N", 0.0, 0.5, 0.5214], ["N", 0.1667, 0.8333, 0.5214], ["N", 0.0, 0.0, 0.5214], ["N", 0.1667, 0.3333, 0.5214], ["N", 0.3333, 0.6667, 0.5214], ["N", 0.3333, 0.1667, 0.5214], ["N", 0.5, 0.5, 0.5214], ["N", 0.6667, 0.8333, 0.5214], ["N", 0.5, 0.0, 0.5214], ["N", 0.6667, 0.3333, 0.5214], ["N", 0.8333, 0.6667, 0.5214], ["N", 0.8333, 0.1667, 0.5214], ["Ga", 0.0, 0.5, 0.4803], ["Ga", 0.1667, 0.8333, 0.4803], ["Ga", 0.0, 0.0, 0.4803], ["Ga", 0.1667, 0.3333, 0.4803], ["Ga", 0.3333, 0.6667, 0.4803], ["Ga", 0.3333, 0.1667, 0.4803], ["Ga", 0.5, 0.5, 0.4803], ["Ga", 0.6667, 0.8333, 0.4803], ["Ga", 0.5, 0.0, 0.4803], ["Ga", 0.6667, 0.3333, 0.4803], ["Ga", 0.8333, 0.6667, 0.4803], ["Ga", 0.8333, 0.1667, 0.4803], ["N", 0.1667, 0.6667, 0.4669], ["N", 0.3333, 1.0, 0.4669], ["N", 0.1667, 0.1667, 0.4669], ["N", 0.3333, 0.5, 0.4669], ["N", 0.5, 0.8333, 0.4669], ["N", 0.5, 0.3333, 0.4669], ["N", 0.6667, 0.6667, 0.4669], ["N", 0.8333, 1.0, 0.4669], ["N", 0.6667, 0.1667, 0.4669], ["N", 0.8333, 0.5, 0.4669], ["N", 0.0, 0.8333, 0.4669], ["N", 1.0, 0.3333, 0.4669], ["Ga", 0.1667, 0.6667, 0.4257], ["Ga", 0.3333, 1.0, 0.4257], ["Ga", 0.1667, 0.1667, 0.4257], ["Ga", 0.3333, 0.5, 0.4257], ["Ga", 0.5, 0.8333, 0.4257], ["Ga", 0.5, 0.3333, 0.4257], ["Ga", 0.6667, 0.6667, 0.4257], ["Ga", 0.8333, 1.0, 0.4257], ["Ga", 0.6667, 0.1667, 0.4257], ["Ga", 0.8333, 0.5, 0.4257], ["Ga", 0.0, 0.8333, 0.4257], ["Ga", 1.0, 0.3333, 0.4257], ["N", 0.0, 0.5, 0.4123], ["N", 0.1667, 0.8333, 0.4123], ["N", 0.0, 0.0, 0.4123], ["N", 0.1667, 0.3333, 0.4123], ["N", 0.3333, 0.6667, 0.4123], ["N", 0.3333, 0.1667, 0.4123], ["N", 0.5, 0.5, 0.4123], ["N", 0.6667, 0.8333, 0.4123], ["N", 0.5, 0.0, 0.4123], ["N", 0.6667, 0.3333, 0.4123], ["N", 0.8333, 0.6667, 0.4123], ["N", 0.8333, 0.1667, 0.4123], ["Ga", 0.0, 0.5, 0.3712], ["Ga", 0.1667, 0.8333, 0.3712], ["Ga", 0.0, 0.0, 0.3712], ["Ga", 0.1667, 0.3333, 0.3712], ["Ga", 0.3333, 0.6667, 0.3712], ["Ga", 0.3333, 0.1667, 0.3712], ["Ga", 0.5, 0.5, 0.3712], ["Ga", 0.6667, 0.8333, 0.3712], ["Ga", 0.5, 0.0, 0.3712], ["Ga", 0.6667, 0.3333, 0.3712], ["Ga", 0.8333, 0.6667, 0.3712], ["Ga", 0.8333, 0.1667, 0.3712], ["N", 0.1667, 0.6667, 0.3577], ["N", 0.3333, 1.0, 0.3577], ["N", 0.1667, 0.1667, 0.3577], ["N", 0.3333, 0.5, 0.3577], ["N", 0.5, 0.8333, 0.3577], ["N", 0.5, 0.3333, 0.3577], ["N", 0.6667, 0.6667, 0.3577], ["N", 0.8333, 1.0, 0.3577], ["N", 0.6667, 0.1667, 0.3577], ["N", 0.8333, 0.5, 0.3577], ["N", 0.0, 0.8333, 0.3577], ["N", 1.0, 0.3333, 0.3577], ["H", 0.3333, 1.0, 0.3363], ["H", 0.1667, 0.1667, 0.3363], ["H", 0.3333, 0.5, 0.3363], ["H", 0.5, 0.8333, 0.3363], ["H", 0.6667, 0.6667, 0.3363], ["H", 0.6667, 0.1667, 0.3363], ["H", 0.8333, 0.5, 0.3363], ["H", 0.0, 0.8333, 0.3363], ["H", 1.0, 0.3333, 0.3363], ["Ga", 0.9944, 0.4946, 0.9982], ["Ga", 0.1664, 0.8448, 0.0014], ["Ga", 0.0066, 0.9999, 0.0031], ["Ga", 0.17, 0.3408, 0.9983], ["Ga", 0.3301, 0.6688, 0.9999], ["Ga", 0.3226, 0.1553, 0.001], ["Ga", 0.498, 0.4987, 0.0043], ["Ga", 0.6595, 0.8364, 0.9974], ["Ga", 0.506, 0.0023, 0.0021], ["Ga", 0.667, 0.3342, 0.9992], ["Ga", 0.8363, 0.666, 0.0], ["Ga", 0.842, 0.1705, 0.9999], ["N", 0.1601, 0.6704, 0.0116], ["N", 0.3391, 0.0016, 0.0152], ["N", 0.1665, 0.1729, 0.0136], ["N", 0.3357, 0.5045, 0.0144], ["N", 0.4966, 0.8307, 0.0148], ["N", 0.4924, 0.3275, 0.0126], ["N", 0.6668, 0.6693, 0.0113], ["N", 0.8344, 0.9968, 0.0119], ["N", 0.6736, 0.1715, 0.0135], ["N", 0.8313, 0.4995, 0.0139], ["N", 0.9977, 0.8329, 0.0156], ["N", 0.0073, 0.3378, 0.0144], ["Ga", 0.1649, 0.6665, 0.0535], ["Ga", 0.3345, 0.9999, 0.0555], ["Ga", 0.1669, 0.169, 0.0548], ["Ga", 0.3324, 0.5005, 0.0549], ["Ga", 0.4992, 0.8323, 0.0548], ["Ga", 0.4994, 0.3317, 0.0546], ["Ga", 0.668, 0.6688, 0.0539], ["Ga", 0.8327, 0.9996, 0.0539], ["Ga", 0.6683, 0.168, 0.0543], ["Ga", 0.8338, 0.4997, 0.0542], ["Ga", 0.9996, 0.8327, 0.0557], ["Ga", 0.0014, 0.3344, 0.0544], ["N", 0.0, 0.5, 0.068], ["N", 0.1667, 0.8333, 0.068], ["N", 0.0, 0.0, 0.068], ["N", 0.1667, 0.3333, 0.068], ["N", 0.3333, 0.6667, 0.068], ["N", 0.3333, 0.1667, 0.068], ["N", 0.5, 0.5, 0.068], ["N", 0.6667, 0.8333, 0.068], ["N", 0.5, 0.0, 0.068], ["N", 0.6667, 0.3333, 0.068], ["N", 0.8333, 0.6667, 0.068], ["N", 0.8333, 0.1667, 0.068], ["Ga", 0.0, 0.5, 0.1091], ["Ga", 0.1667, 0.8333, 0.1091], ["Ga", 0.0, 0.0, 0.1091], ["Ga", 0.1667, 0.3333, 0.1091], ["Ga", 0.3333, 0.6667, 0.1091], ["Ga", 0.3333, 0.1667, 0.1091], ["Ga", 0.5, 0.5, 0.1091], ["Ga", 0.6667, 0.8333, 0.1091], ["Ga", 0.5, 0.0, 0.1091], ["Ga", 0.6667, 0.3333, 0.1091], ["Ga", 0.8333, 0.6667, 0.1091], ["Ga", 0.8333, 0.1667, 0.1091], ["N", 0.1667, 0.6667, 0.1226], ["N", 0.3333, 1.0, 0.1226], ["N", 0.1667, 0.1667, 0.1226], ["N", 0.3333, 0.5, 0.1226], ["N", 0.5, 0.8333, 0.1226], ["N", 0.5, 0.3333, 0.1226], ["N", 0.6667, 0.6667, 0.1226], ["N", 0.8333, 1.0, 0.1226], ["N", 0.6667, 0.1667, 0.1226], ["N", 0.8333, 0.5, 0.1226], ["N", 0.0, 0.8333, 0.1226], ["N", 1.0, 0.3333, 0.1226], ["Ga", 0.1667, 0.6667, 0.1637], ["Ga", 0.3333, 1.0, 0.1637], ["Ga", 0.1667, 0.1667, 0.1637], ["Ga", 0.3333, 0.5, 0.1637], ["Ga", 0.5, 0.8333, 0.1637], ["Ga", 0.5, 0.3333, 0.1637], ["Ga", 0.6667, 0.6667, 0.1637], ["Ga", 0.8333, 1.0, 0.1637], ["Ga", 0.6667, 0.1667, 0.1637], ["Ga", 0.8333, 0.5, 0.1637], ["Ga", 0.0, 0.8333, 0.1637], ["Ga", 1.0, 0.3333, 0.1637], ["N", 0.0, 0.5, 0.1771], ["N", 0.1667, 0.8333, 0.1771], ["N", 0.0, 0.0, 0.1771], ["N", 0.1667, 0.3333, 0.1771], ["N", 0.3333, 0.6667, 0.1771], ["N", 0.3333, 0.1667, 0.1771], ["N", 0.5, 0.5, 0.1771], ["N", 0.6667, 0.8333, 0.1771], ["N", 0.5, 0.0, 0.1771], ["N", 0.6667, 0.3333, 0.1771], ["N", 0.8333, 0.6667, 0.1771], ["N", 0.8333, 0.1667, 0.1771], ["Ga", 0.0, 0.5, 0.2182], ["Ga", 0.1667, 0.8333, 0.2182], ["Ga", 0.0, 0.0, 0.2182], ["Ga", 0.1667, 0.3333, 0.2182], ["Ga", 0.3333, 0.6667, 0.2182], ["Ga", 0.3333, 0.1667, 0.2182], ["Ga", 0.5, 0.5, 0.2182], ["Ga", 0.6667, 0.8333, 0.2182], ["Ga", 0.5, 0.0, 0.2182], ["Ga", 0.6667, 0.3333, 0.2182], ["Ga", 0.8333, 0.6667, 0.2182], ["Ga", 0.8333, 0.1667, 0.2182], ["N", 0.1667, 0.6667, 0.2317], ["N", 0.3333, 1.0, 0.2317], ["N", 0.1667, 0.1667, 0.2317], ["N", 0.3333, 0.5, 0.2317], ["N", 0.5, 0.8333, 0.2317], ["N", 0.5, 0.3333, 0.2317], ["N", 0.6667, 0.6667, 0.2317], ["N", 0.8333, 1.0, 0.2317], ["N", 0.6667, 0.1667, 0.2317], ["N", 0.8333, 0.5, 0.2317], ["N", 0.0, 0.8333, 0.2317], ["N", 1.0, 0.3333, 0.2317], ["H", 0.3333, 1.0, 0.2531], ["H", 0.1667, 0.1667, 0.2531], ["H", 0.3333, 0.5, 0.2531], ["H", 0.5, 0.8333, 0.2531], ["H", 0.6667, 0.6667, 0.2531], ["H", 0.6667, 0.1667, 0.2531], ["H", 0.8333, 0.5, 0.2531], ["H", 0.0, 0.8333, 0.2531], ["H", 1.0, 0.3333, 0.2531], ["O", 0.5038, 0.9924, 0.9646], ["O", 0.9413, 0.1167, 0.8346], ["B", 0.0013, 0.1734, 0.7], ["B", 0.398, 0.5001, 0.7527], ["O", 0.3243, 0.405, 0.7726], ["B", 0.9458, 0.9193, 0.9162], ["B", 0.8921, 0.6101, 0.7742], ["O", 0.0965, 0.6303, 0.7285], ["O", 0.0601, 0.5043, 0.8772], ["Si", 0.7722, 0.1502, 0.6697], ["Si", 0.0341, 0.5247, 0.8448], ["B", 0.3635, 0.1606, 0.7626], ["O", 0.9617, 0.3687, 0.8322], ["B", 0.0698, 0.1024, 0.6378], ["O", 0.5003, 0.3932, 0.8596], ["Si", 0.693, 0.3552, 0.9313], ["B", 0.4013, 0.2465, 0.8618], ["O", 0.4686, 0.3393, 0.6618], ["O", 0.2975, 0.6379, 0.9628], ["O", 0.8715, 0.5682, 0.7465], ["O", 0.184, 0.6365, 0.8303], ["O", 0.2143, 0.8672, 0.6288], ["O", 0.3466, 0.1614, 0.9373], ["O", 0.3724, 0.9318, 0.6689], ["O", 0.5638, 0.7707, 0.7289], ["O", 0.8974, 0.7003, 0.9641], ["B", 0.5342, 0.902, 0.9511], ["Si", 0.3146, 0.2948, 0.6504], ["O", 0.25, 0.6048, 0.6259], ["O", 0.8998, 0.8061, 0.6686], ["B", 0.1569, 0.5651, 0.8979], ["B", 0.0731, 0.8592, 0.7653], ["O", 0.9465, 0.4336, 0.9623], ["O", 0.645, 0.949, 0.8775], ["O", 0.0455, 0.1941, 0.6231], ["O", 0.1377, 0.3305, 0.8043], ["O", 0.4279, 0.5524, 0.9283], ["B", 0.8162, 0.5495, 0.8228], ["B", 0.3452, 0.9328, 0.6403], ["O", 0.6695, 0.1158, 0.7608], ["O", 0.6606, 0.8211, 0.6267], ["O", 0.1748, 0.9965, 0.9747], ["O", 0.3126, 0.1581, 0.789], ["O", 0.6157, 0.0972, 0.6816], ["O", 0.1947, 0.8707, 0.7553], ["O", 0.6185, 0.8526, 0.9609], ["B", 0.1869, 0.3197, 0.779], ["O", 0.1319, 0.5062, 0.6692], ["O", 0.2337, 0.8834, 0.9328], ["O", 0.8475, 0.8841, 0.8037], ["O", 0.7804, 0.2732, 0.9298], ["O", 0.3235, 0.2968, 0.6161], ["B", 0.167, 0.408, 0.6765], ["O", 0.9885, 0.9603, 0.6287], ["O", 0.7007, 0.5427, 0.834], ["O", 0.6114, 0.7172, 0.8988], ["O", 0.0385, 0.958, 0.759], ["B", 0.7978, 0.8798, 0.7772], ["Si", 0.827, 0.9528, 0.8314], ["O", 0.4695, 0.8553, 0.9255], ["O", 0.9979, 0.4918, 0.6289], ["O", 0.5925, 0.5121, 0.6254], ["O", 0.0959, 0.3125, 0.6968], ["O", 0.2741, 0.4071, 0.6621], ["O", 0.6421, 0.3589, 0.9631], ["O", 0.5573, 0.2855, 0.9113], ["Si", 0.8127, 0.6564, 0.6855], ["O", 0.8524, 0.9626, 0.9098], ["O", 0.6605, 0.632, 0.9407], ["O", 0.9277, 0.5824, 0.8401], ["O", 0.6715, 0.9417, 0.8276], ["Si", 0.3344, 0.8532, 0.9123], ["B", 0.2378, 0.7043, 0.8059], ["B", 0.5599, 0.1188, 0.7725], ["Si", 0.2127, 0.7341, 0.7505], ["O", 0.7964, 0.5141, 0.9204], ["O", 0.7497, 0.7581, 0.7628], ["B", 0.9281, 0.8202, 0.6409], ["O", 0.8959, 0.7103, 0.6247], ["Si", 0.9774, 0.2525, 0.8153], ["O", 0.4883, 0.9638, 0.8453], ["O", 0.3413, 0.5751, 0.7409], ["O", 0.9859, 0.746, 0.7811], ["O", 0.4678, 0.009, 0.6253], ["B", 0.3748, 0.2345, 0.8132], ["O", 0.7472, 0.3438, 0.6245], ["O", 0.8781, 0.1879, 0.9628], ["O", 0.3049, 0.1946, 0.8379], ["O", 0.8098, 0.8627, 0.8592], ["O", 0.5519, 0.8744, 0.6635], ["O", 0.1685, 0.4838, 0.9179], ["O", 0.7505, 0.0604, 0.64], ["B", 0.7729, 0.0995, 0.773], ["O", 0.0989, 0.2199, 0.7605], ["O", 0.7348, 0.6913, 0.7097], ["B", 0.4506, 0.0458, 0.8659], ["Si", 0.2792, 0.5102, 0.943], ["O", 0.7789, 0.9829, 0.766], ["B", 0.8622, 0.3843, 0.6395], ["O", 0.8676, 0.1147, 0.69], ["B", 0.5678, 0.4292, 0.8349], ["O", 0.5303, 0.5309, 0.746], ["O", 0.8621, 0.3158, 0.6632], ["B", 0.4536, 0.9599, 0.8151], ["O", 0.3684, 0.798, 0.7375], ["B", 0.6074, 0.9506, 0.8509], ["B", 0.8747, 0.2999, 0.9514], ["O", 0.9055, 0.7811, 0.9126], ["B", 0.1367, 0.5426, 0.6418], ["O", 0.1864, 0.6483, 0.7802], ["B", 0.5867, 0.4589, 0.6512], ["O", 0.2267, 0.3696, 0.9619], ["O", 0.865, 0.2018, 0.7901], ["O", 0.3372, 0.2085, 0.8891], ["O", 0.7003, 0.522, 0.6685], ["O", 0.0748, 0.0111, 0.9261], ["B", 0.9628, 0.6037, 0.7245], ["O", 0.2399, 0.7071, 0.8969], ["O", 0.4846, 0.1604, 0.7572], ["Si", 0.207, 0.0112, 0.9404], ["O", 0.5279, 0.0762, 0.8006], ["Si", 0.6475, 0.6879, 0.7363], ["Si", 0.7292, 0.8674, 0.8877], ["Si", 0.8163, 0.6543, 0.9344], ["B", 0.4153, 0.2225, 0.9118], ["B", 0.6529, 0.9146, 0.6433], ["O", 0.178, 0.1375, 0.6561], ["O", 0.5074, 0.3499, 0.8109], ["O", 0.3529, 0.8386, 0.8051], ["B", 0.5653, 0.6363, 0.9227], ["O", 0.8196, 0.5191, 0.7947], ["O", 0.0379, 0.0882, 0.7137], ["O", 0.3876, 0.9767, 0.8891], ["O", 0.9242, 0.6167, 0.6981], ["Si", 0.1203, 0.1076, 0.7427], ["B", 0.4265, 0.7155, 0.7349], ["O", 0.4846, 0.1684, 0.8568], ["O", 0.2843, 0.1558, 0.7398], ["B", 0.511, 0.9695, 0.672]]}, "definitions": "The barrier for holes is the channel's valence edge less the insulator's, and that for electrons is the insulator's conduction edge less the channel's. By our own rule, the glass's valence edge passes over one filled level for every 20 anions, which in oxides usually puts it 0.2 to 0.7 eV under the highest, and with nitrogen can put it further. Its conduction edge passes over up to as many empty levels that are spread over fewer than ten atoms.", "run_times": ["r²SCAN and HSE06 on the channel's crystal (4 atoms): 11 s on 16 vCPUs (Intel Xeon).", "melt, quench and vibrations of the glass with PET-MAD, 6 runs (122 atoms): 3,796 to 4,009 s each on 4 vCPUs (AMD EPYC).", "r²SCAN relaxation of the glass in the DFT code, 6 runs (122 atoms): 417 to 1,192 s each on 16 vCPUs (AMD EPYC, Intel Xeon).", "levels of the glass in the DFT code, once with HSE06 and twice with dielectric-dependent PBE0, 6 runs (122 atoms): 204 to 392 s each on 16 vCPUs (AMD EPYC).", "melt and quench of the insulator on the channel with PET-MAD, 10 runs (307 atoms): 1,532 to 2,630 s each on 16 vCPUs (AMD EPYC).", "r²SCAN relaxation of the stack in the DFT code, 10 runs (397 atoms): 406 to 893 s each on 16 vCPUs (AMD EPYC, Intel Xeon)."]}